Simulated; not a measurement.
{"formula": "SbSeBr", "space_group": "Pnma", "property": "refractive index and optical absorption", "method": {"name": "r²SCAN+rVV10 by independent particles, moved to HSE06's gap, without excitons, local fields, phonons or spin–orbit coupling", "program": "dft", "known_error": "In our tests on 54 crystals with direct gaps over 1.2 eV, it missed the refractive index measured below the gap by 3% on average, while Abbe numbers were about a quarter too high, and absorption near the edge was often only half the measured."}, "notes": ["Local fields would lower the index and the absorption most for light polarised perpendicular to its chains. If p, d or f levels of Sb form a band edge, spin–orbit coupling mixes them, which can brighten a weak or forbidden transition, though not one that parity forbids, and can shrink the spread between polarisations.", "The onsets share the error of HSE06's gap. In our tests on 150 semiconductors to which it gave 1 to 4 eV, HSE06 missed the measured gap by 0.3 eV on average, and was up to about 1 eV too narrow in ionic ones.", "Coordinates of k are in the reciprocal axes of the conventional cell.", "The remaining notes are on the crystal's structure and ground state.", "The gap in r²SCAN+rVV10 is typically 20 to 30% too narrow, by our tests."], "caution": "Some of these results are doubtful; see the notes after them.", "structure": {"cell": {"a": 8.437, "b": 4.013, "c": 10.245}, "sites": [["Sb", "4c", 0.1168, 0.25, 0.1359], ["Se", "4c", 0.3254, 0.25, 0.4544], ["Br", "4c", 0.0207, 0.25, 0.6836]], "relaxed_in": "r²SCAN+rVV10", "starting_structure": "a calculated one from the Materials Project"}, "values": {"refractive_index_at_long_wavelengths": 2.99, "electronic_permittivity": 8.91, "refractive_index_at_589_nm": 3.46, "refractive_index_at_589_nm_by_polarisation": {"along a": 3.12, "along b": 3.66, "along c": 3.56}, "birefringence_at_long_wavelengths": 0.39, "birefringence_at_589_nm": 0.536, "abbe_number": null, "onset_of_direct_absorption_at_1_per_μm_eV": 2.26, "onset_above_band_gap_eV": 0.37, "onset_of_direct_absorption_at_10_per_μm_eV": 2.72, "direct_absorption_at_589_nm_per_μm": 0, "efficiency_of_an_ideal_solar_cell_0.5_μm_thick_by_direct_absorption_percent": 14.6}, "ground_state": {"method": "r²SCAN+rVV10", "program": "dft", "energy_above_hull_meV_per_atom": 0, "magnetic_order": "none"}, "notes_on_the_results": {"notes": ["Every transition is moved up by 0.39 eV, which makes the least direct gap 2.14 eV, as in HSE06. The band gap in HSE06 is 1.89 eV, and without phonons nothing is absorbed between the two.", "The transition across r²SCAN+rVV10's least direct gap, at a point near k = (0.2, 0, 0.23), is weak: its Kane energy 2|p|²/m is 0.15 eV, as a mean over polarisations (0.18 along a, 0.00 along b and 0.27 along c). The first transition at that point whose mean Kane energy is 1 eV or more lies 0.41 eV higher.", "Some polarisation reaches 1 per μm at 2.19 eV, and at 2.39 eV all of them do, a spread of 0.21 eV. By axis, it is first reached at 2.23 eV along a, 2.39 eV along b and 2.19 eV along c.", "Up to 9 eV, the mean ε₂, smoothed by 0.1 eV, has a peak of 21 at 4.5 eV.", "The mean index rises by 0.5567 from 656 to 486 nm, for an Abbe number of 4.4, which doesn't count, since the crystal absorbs at or near those wavelengths.", "Sunlight (AM1.5G) offers 17.3 mA/cm² above the band gap of 1.89 eV, of which a film 500 nm thick on a mirror, with no reflection at its front, absorbs 10.1 by direct transitions. With only the radiative loss of a perfect absorber with that gap, a film's efficiency would be 14.6%.", "Spin–orbit coupling, which is left out, narrows the least direct gap by 0.18 eV, and may move the onsets by as much. The absorption at 589 nm could then be much stronger."]}, "run_times": {"this_property": ["HSE06 single point with band energies (12 atoms, 32 k-points, bands at 3 k-points): 40 s on 16 vCPUs (AMD EPYC).", "r²SCAN+rVV10 single point with independent-particle optics (12 atoms, 60 k-points, 30-point k-mesh for the optics, 138 bands, k·p interpolation between the k-points): 95 s on 4 vCPUs (Intel Xeon).", "r²SCAN+rVV10 single point with independent-particle optics (12 atoms, 60 k-points, 1 k-point for the optics, 23 empty bands): 39 s on 4 vCPUs (Intel Xeon).", "Together these used 20 vCPU-minutes."]}}